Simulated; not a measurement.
{"formula": "Rb2NaAsO4", "space_group": "P2_1/m", "property": "electric field gradients and quadrupole couplings", "method": {"name": "r²SCAN", "program": "dft", "known_error": "In our tests on 74 crystals, 83 quadrupole couplings of various elements lay typically 10% from the measured ones, and within 25% four times in five, though small ones can be far off."}, "notes": ["The gradients are for atoms at rest. Vzz is the tensor's principal value of largest size. A coupling is the size of eQVzz/h, for the isotope's tabulated quadrupole moment Q (Stone, IAEA, INDC(NDS)-0833, 2021). A site's number counts its element's sites in the structure's order.", "The remaining notes are on the crystal's structure and ground state.", "The gap in r²SCAN is typically 20 to 30% too narrow, by our tests."], "structure": {"cell": {"a": 5.884, "b": 5.983, "c": 7.928, "beta": 92.35}, "sites": [["Rb", "2e", 0.1581, 0.25, 0.1827], ["Rb", "2e", 0.7007, 0.25, 0.4925], ["Na", "2e", 0.6365, 0.25, 0.9763], ["As", "2e", 0.2133, 0.25, 0.7466], ["O", "2e", 0.2034, 0.25, 0.5329], ["O", "2e", 0.9469, 0.25, 0.8206], ["O", "4f", 0.3581, 0.022, 0.8209]], "relaxed_in": "r²SCAN", "starting_structure": "a guess, made by putting other elements into another crystal's structure, and relaxing or resizing it with learned potentials"}, "values": {"sites": {"Rb1": {"Vzz_1e21_V_per_m2": 5.1, "asymmetry": 0.27, "isotope": "87Rb", "quadrupole_coupling_size_MHz": 16.4, "highest_NQR_line_MHz": 8.33}, "Rb2": {"Vzz_1e21_V_per_m2": -3.83, "asymmetry": 0.53, "isotope": "87Rb", "quadrupole_coupling_size_MHz": 12.4, "highest_NQR_line_MHz": 6.47}, "Na": {"Vzz_1e21_V_per_m2": 0.61, "asymmetry": 0.27, "isotope": "23Na", "quadrupole_coupling_size_MHz": 1.53, "highest_NQR_line_MHz": 0.774}, "As": {"Vzz_1e21_V_per_m2": -1.33, "asymmetry": 0.61, "Vzz_axis": "towards a neighbouring O", "isotope": "75As", "quadrupole_coupling_size_MHz": 9.97, "highest_NQR_line_MHz": 5.29}, "O1": {"Vzz_1e21_V_per_m2": 12.4, "asymmetry": 0.04, "isotope": "17O", "quadrupole_coupling_size_MHz": 7.68, "highest_NQR_line_MHz": 2.3}, "O2": {"Vzz_1e21_V_per_m2": 12.1, "asymmetry": 0.04, "isotope": "17O", "quadrupole_coupling_size_MHz": 7.51, "highest_NQR_line_MHz": 2.25}, "O3": {"Vzz_1e21_V_per_m2": 11.7, "asymmetry": 0.05, "isotope": "17O", "quadrupole_coupling_size_MHz": 7.26, "highest_NQR_line_MHz": 2.18}}}, "ground_state": {"method": "r²SCAN", "program": "dft", "energy_above_hull_meV_per_atom": 0, "magnetic_order": "none"}, "notes_on_the_results": {"notes": ["By Löwdin's projections, As's p orbital along the axis of Vzz holds 0.70 electrons, and the two across it 0.70 each on average. These counts move charge from anions to cations, so they compare only between sites with like neighbours, and to about 0.03 electron. In our tests an imbalance of under 0.2 electron followed the gradient poorly."]}, "run_times": {"this_property": ["r²SCAN single point with electric field gradients (16 atoms, 150 k-points): 6 s on 16 vCPUs (Intel Xeon).", "r²SCAN single point (16 atoms, 150 k-points): 11 s on 16 vCPUs (Intel Xeon).", "Together these used 4.5 vCPU-minutes."]}}